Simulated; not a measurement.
{"formula": "SrPt4Si4", "space_group": "I422", "property": "electric field gradients and quadrupole couplings", "method": {"name": "r²SCAN", "program": "dft", "known_error": "These runs use's own PAW data, which differ from the ground state's."}, "notes": ["The gradients are for atoms at rest. Vzz is the tensor's principal value of largest size. A coupling is the size of eQVzz/h, for the isotope's tabulated quadrupole moment Q (Stone, IAEA, INDC(NDS)-0833, 2021).", "Spin–orbit coupling is left out, which can move the gradients at and beside Pt. In our tests it moved some heavy elements' by next to nothing, and Bi's in Bi₂Se₃ by over half.", "We haven't compared a gradient at Pt with measurement, so the known error doesn't cover it."], "caution": "Some of these results are doubtful; see the notes after them.", "values": {"sites": {"Sr": {"Vzz_1e21_V_per_m2": 9.96, "asymmetry": 0.0, "isotope": "87Sr", "quadrupole_coupling_size_MHz": 73.5, "highest_NQR_line_MHz": 12.2}, "Pt": {"Vzz_1e21_V_per_m2": 29.3, "asymmetry": 0.32, "Vzz_axis": "at right angles to c"}, "Si": {"Vzz_1e21_V_per_m2": 1.5, "asymmetry": 0.26}}}, "structure": {"cell": {"a": 8.38, "c": 4.651}, "sites": [["Sr", "2a", 0, 0, 0], ["Pt", "8j", 0.1744, 0.6744, 0.25], ["Si", "8j", 0.385, 0.885, 0.25]], "relaxed_in": "r²SCAN", "starting_structure": "a calculated one from the Open Quantum Materials Database"}, "ground_state": {"method": "r²SCAN", "program": "dft", "energy_above_hull_meV_per_atom": 0, "magnetic_order": "none"}, "notes_on_the_results": {"notes": ["By Löwdin's projections in the DFT code, Pt's d orbitals hold 9.00 electrons, and dxy + dx²−y² − (dxz + dyz)/2 − dz² is −0.23, with z along the axis of Vzz. These counts move charge from anions to cations, so they compare only between sites with like neighbours, and to about 0.03 electron. A positive imbalance makes Vzz more positive, but uneven p orbitals, which aren't counted, often outweigh it.", "The gradient at Pt is what is left of large parts that cancel.", "At Sr and Si, a coarser mesh of k-points may change the gradient by up to a quarter, or by 0.04 × 10²¹ V/m² where it is small.", "The remaining notes are on the crystal's structure and ground state.", "The crystal's relaxation began in space group I4 with 9 atoms in the primitive cell, and ended within 0.03 Å of the higher symmetry of space group I422."]}, "run_times": {"this_property": ["r²SCAN single point with electric field gradients (9 atoms, 2,592 k-points): 3.2 min on 4 vCPUs (Intel Xeon).", "r²SCAN single point with electric field gradients on a coarser k-mesh as a check (9 atoms, 1,215 k-points): 81 s on 4 vCPUs (Intel Xeon).", "r²SCAN single point (9 atoms, 648 k-points): 43 s on 4 vCPUs (AMD EPYC).", "Together these used 21 vCPU-minutes."]}}